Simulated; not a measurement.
{"formula": "Hf3FeRh2", "space_group": "P4/mmm", "property": "relaxed structure and formation energy", "method": {"name": "r²SCAN", "program": "dft", "known_error": "On magnetic metals in our tests, it missed measured formation enthalpies by 0.08 eV per atom and volumes by 2% on average. Its competing phases and elements may have used any of our builds. Put on one zero, their energies agreed within 0.13 meV per atom in nine of ten, but about one magnetic run in fifty ended in another state."}, "notes": ["A learned potential took the relaxation's first steps, and DFT finished it. No distortion of lower symmetry was looked for, except any that an order of spins or orbitals brings, so the crystal may be unstable against one.", "The values with spin–orbit coupling rest on a further run, with no atom moved and the spins started along c. All the others leave it out.", "The hull is built from a list of measured and predicted phases of these elements, in the same method. Most of those were relaxed by a learned potential and then loosely by DFT, which in a few left the potential's cell as it was.", "In our tests the cohesive energies of 22 transition metals missed by 0.4 eV per atom on average, and a compound carries its elements' errors in proportion.", "The states at the Fermi level are averaged over about 0.1 eV.", "A label such as Hf1 counts that element's sites, in the structure's order.", "The formation energy is relative to hcp Hf, ferromagnetic bcc Fe and fcc Rh.", "Our list of phases has no other structure of this formula, so none was compared.", "r²SCAN puts the magnetic metals Cr, Fe and Co too low in energy beside many of their compounds, so one that has been made can seem unstable, most of all where that element is among its competing phases. In our tests, the formation energies of CoSb, Co₂P, Zr₂Co, HfCo₂, FeGe, FeSi and Cr₃Si lay about 0.1 to 0.2 eV per atom above measured ones, but those of Pt's alloys with Cr or Fe (CrPt₃, FePt, FePt₃ and Fe₃Pt) lay about as far below.", "r²SCAN can give a metal moments that are too large, or that the real one lacks, and can choose the wrong order."], "structure": {"cell": {"a": 3.227, "c": 9.659}, "sites": [["Hf", "1a", 0, 0, 0], ["Hf", "2g", 0, 0, 0.3414], ["Fe", "1d", 0.5, 0.5, 0.5], ["Rh", "2h", 0.5, 0.5, 0.1641]], "relaxed_in": "r²SCAN", "before_relaxation": {"source": "a calculated one from the Alexandria database", "space_group": "P4/mmm", "cell": {"a": 3.237, "c": 9.661}, "sites": [["Hf", "1a", 0, 0, 0], ["Hf", "2g", 0, 0, 0.3415], ["Fe", "1d", 0.5, 0.5, 0.5], ["Rh", "2h", 0.5, 0.5, 0.1664]]}}, "values": {"formation_energy_eV_per_atom": -0.664, "energy_above_hull_meV_per_atom": 33, "cohesive_energy_eV_per_atom": 6.44, "band_gap_eV": 0.0, "states_at_fermi_level_per_eV_per_atom": 0.64, "unenhanced_sommerfeld_coefficient_mJ_per_K2_per_mol_of_atoms": 1.51, "density_g_per_cm3": 13.16, "volume_Å3_per_atom": 16.77, "magnetic_order": "ferromagnetic", "kind_of_order_is_decided_in_this_method": true, "net_moment_μB_per_formula_unit": 1.13, "formation_energy_with_spin_orbit_eV_per_atom": -0.672, "band_gap_with_spin_orbit_eV": 0.0, "states_at_fermi_level_with_spin_orbit_per_eV_per_atom": 0.65, "dimensions_of_bonding": 3, "is_polar": false, "nearest_neighbours_Å": {"Hf–Fe": 2.75, "Hf–Rh": 2.78}, "neighbours": {"Hf1": "8 Rh at 2.78 Å and 6 Hf (4 at 3.23 and 2 at 3.30 Å)", "Hf2": "4 Fe at 2.75 Å, 4 Rh at 2.85 Å and 6 Hf (1 at 3.06, 4 at 3.23 and 1 at 3.30 Å)", "Fe": "8 Hf at 2.75 Å, 4 Fe at 3.23 Å and 2 Rh at 3.24 Å", "Rh": "8 Hf (4 at 2.78 and 4 at 2.85 Å), 5 Rh (1 at 3.17 and 4 at 3.23 Å) and 1 Fe at 3.24 Å"}, "lowest_mixture_of_other_formulas": [{"formula": "HfRh", "space_group": "Cmcm", "share_of_atoms": 0.5, "formation_energy_eV_per_atom": -0.946, "structure_is_by_analogy": true}, {"formula": "HfFe2", "space_group": "Fd-3m", "share_of_atoms": 0.25, "formation_energy_eV_per_atom": -0.256, "structure_is_from": "the Materials Project"}, {"formula": "Hf2Rh", "space_group": "Fd-3m", "share_of_atoms": 0.25, "formation_energy_eV_per_atom": -0.639, "structure_is_from": "the Materials Project"}], "energy_above_that_mixture_meV_per_atom": 33}, "run_times": {"relaxation_and_ground_state": ["The learned potential PET-OMat, first guess at the structure, which DFT may not use (6 atoms): 8 s on 4 vCPUs (AMD EPYC).", "r²SCAN single point, 18 runs: from 8 s (6 atoms, 324 k-points, light settings) to 45 s (12 atoms, 200 k-points, spin-polarised, light settings) on 4 vCPUs (AMD EPYC), summing to 7.3 min.", "r²SCAN single point, 4 runs (spin-polarised): from 30 s (24 atoms, 121 k-points, light settings) to 95 s (24 atoms, 242 k-points) on 16 vCPUs (AMD EPYC), summing to 3.3 min.", "r²SCAN relaxation, 8 runs (spin-polarised): from 17 s (6 atoms, 968 k-points, 4 steps) to 2.6 min (24 atoms, 242 k-points, 6 steps) on 16 vCPUs (AMD EPYC), summing to 5.7 min.", "r²SCAN single point with band energies (6 atoms, 968 k-points, bands at 211 k-points, spin-polarised): 16 s on 16 vCPUs (AMD EPYC).", "r²SCAN single point with density of states (6 atoms, 243 k-points, 1,944-point k-mesh for the density of states, spin-polarised): 23 s on 4 vCPUs (AMD EPYC).", "r²SCAN+SOC single point with density of states (6 atoms, 243 k-points, 1,944-point k-mesh for the density of states): 36 s on 16 vCPUs (AMD EPYC).", "Together these used 3.2 vCPU-hours."]}}